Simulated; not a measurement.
{"formula": "Ba2NpNbO6", "space_group": "C2/m", "property": "Bader charges", "method": {"name": "r²SCAN+U (U = 1 eV on Np), with Bader's analysis of the density", "program": "our DFT code", "known_error": "In our tests on over 100 crystals, our DFT code's and VASP's mean charges of an element differed by 0.01 e in the median, and by about 0.3 e at most, in perchlorates, where our DFT code's match a calculation with all the electrons."}, "notes": ["A Bader charge is not an oxidation state: in a salt it's usually smaller, and in an alloy it also counts how the atoms share the space.", "Our own script averages the atoms' charges, and gives any maximum of the density on a bond between two like atoms of a non-metal or metalloid to those atoms.", "The values leave out spin–orbit coupling.", "The remaining notes are on the crystal's structure and ground state.", "The ground state's moments on neptunium are the spins alone, without the orbital moments that spin–orbit coupling brings. The real moments on neptunium, and their order, may be quite different, or they may vanish.", "With spin–orbit coupling a gap in r²SCAN+U is usually too narrow, so it needn't be nearer the real one than the gap without.", "r²SCAN+U can choose the wrong magnetic order, or give one to a crystal that really has none."], "values": {"mean_charges_e": {"Ba": 1.57, "Np": 2.15, "Nb": 2.81, "O": -1.35}, "mean_basin_volumes_Å3": {"Ba": 23.4, "Np": 17.7, "Nb": 9.0, "O": 14.2}}, "structure": {"cell": {"a": 10.468, "b": 6.036, "c": 6.12, "beta": 124.91}, "sites": [["Ba", "4i", 0.2469, 0, 0.7389], ["Np", "2a", 0, 0, 0], ["Nb", "2d", 0, 0.5, 0.5], ["O", "4i", 0.2702, 0, 0.2083], ["O", "8j", 0.0356, 0.2656, 0.3075]], "relaxed_in": "r²SCAN+U (U = 1 eV on Np)", "starting_structure": "a calculated one, made by putting other elements into a structure from the Materials Project or the Crystallography Open Database and relaxing it with the learned potential PET-OMat"}, "ground_state": {"method": "r²SCAN+U", "program": "our DFT code", "energy_above_hull_meV_per_atom": 25, "magnetic_order": "antiferromagnetic"}, "run_times": {"this_property": ["Our DFT code, r²SCAN+U single point with Bader charges (20 atoms, 108 k-points, spin-polarised): 73 s on 16 vCPUs (Intel Xeon)."]}}